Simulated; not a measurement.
{"formula": "Bi2MoO6", "space_group": "Pbca", "property": "infrared spectrum", "method": {"name": "r²SCAN, from the harmonic vibrations at Γ and the Born charges", "program": "dft", "known_error": "In our tests of r²SCAN on 200 measured infrared and Raman lines of 41 crystals, half of the frequencies were within 1.6% and nine in ten within 7%, soft ones worst, but no intensity was compared with a measurement."}, "notes": ["By symmetry, the optical modes are 12Ag + 12B1g + 12B2g + 12B3g, seen in Raman spectra alone; 14B1u + 14B2u + 14B3u, seen in infrared spectra alone; and 15Au, seen in neither.", "Only a few kinds of bond are examined in naming a mode's motion, so it may also stretch others.", "The lines are at their harmonic, transverse frequencies, and a negative one is imaginary. Stability away from Γ wasn't calculated. Intensities are areas, averaged over directions and for a mole of the formula as it's written. A relative one has the largest as 100, and is null where symmetry forbids the line. Brackets give the direction of the field that is absorbed. Only the main shares of the kinetic energy are given.", "The values leave out spin–orbit coupling.", "The remaining notes are on the crystal's structure and ground state.", "A real form can lie above another if it is made at high pressure or temperature. DFT can also misrank two forms, as r²SCAN puts rutile above anatase, and hcp Co above bcc."], "caution": "The crystal's structure or ground state is in some doubt; see the notes after the results.", "structure": {"cell": {"a": 5.352, "b": 16.7, "c": 5.354}, "sites": [["Bi", "8c", 0.033, 0.1725, 0.4792], ["Mo", "4a", 0, 0, 0], ["O", "8c", 0.0112, 0.61, 0.4302], ["O", "8c", 0.2143, 0.5166, 0.7861], ["O", "8c", 0.2284, 0.7502, 0.7439]], "relaxed_in": "r²SCAN", "starting_structure": "a calculated one from the Materials Project"}, "values": {"infrared_active_lines": 42, "strongest_line_cm-1": null, "as_calculated_for_the_unstable_structure": {"strongest_line_cm-1": null, "its_intensity_km_per_mol": null, "total_intensity_km_per_mol": 24244, "highest_polar_longitudinal_frequency_cm-1": 762, "lines": [{"frequency_cm-1": -365, "symmetry": "B3u (∥ a)", "relative_intensity": 100, "raman_active": false, "kinetic_energy": "O 61%, Mo 39%", "motion": "stretches Mo–O"}, {"frequency_cm-1": -362, "symmetry": "B2u (∥ b)", "relative_intensity": 0, "raman_active": false, "kinetic_energy": "O 60%, Mo 40%", "motion": "stretches Mo–O"}, {"frequency_cm-1": -349, "symmetry": "B1u (∥ c)", "relative_intensity": 100, "raman_active": false, "kinetic_energy": "O 57%, Mo 43%", "motion": "stretches Mo–O"}, {"frequency_cm-1": -346, "symmetry": "Au", "relative_intensity": null, "raman_active": false, "kinetic_energy": "O 55%, Mo 45%", "motion": "stretches Mo–O"}, {"frequency_cm-1": 17, "symmetry": "Ag", "relative_intensity": null, "raman_active": true, "kinetic_energy": "Bi 96%"}, {"frequency_cm-1": 23, "symmetry": "B3g", "relative_intensity": null, "raman_active": true, "kinetic_energy": "Bi 64%, O 36%"}, {"frequency_cm-1": 26, "symmetry": "B2u (∥ b)", "relative_intensity": 3, "raman_active": false, "kinetic_energy": "Mo 42%, O 32%, Bi 26%"}, {"frequency_cm-1": 31, "symmetry": "B3u (∥ a)", "relative_intensity": 3, "raman_active": false, "kinetic_energy": "Mo 44%, O 29%, Bi 27%"}, {"frequency_cm-1": 37, "symmetry": "B2g", "relative_intensity": null, "raman_active": true, "kinetic_energy": "Bi 96%"}, {"frequency_cm-1": 41, "symmetry": "Au", "relative_intensity": null, "raman_active": false, "kinetic_energy": "Bi 84%"}, {"frequency_cm-1": 52, "symmetry": "B1u (∥ c)", "relative_intensity": 5, "raman_active": false, "kinetic_energy": "Bi 47%, Mo 31%, O 23%"}, {"frequency_cm-1": 56, "symmetry": "B2g", "relative_intensity": null, "raman_active": true, "kinetic_energy": "O 59%, Bi 41%"}, {"frequency_cm-1": 62, "symmetry": "Au", "relative_intensity": null, "raman_active": false, "kinetic_energy": "Bi 85%"}, {"frequency_cm-1": 65, "symmetry": "B2u (∥ b)", "relative_intensity": 3, "raman_active": false, "kinetic_energy": "Bi 50%, O 27%, Mo 24%"}, {"frequency_cm-1": 68, "symmetry": "B1g", "relative_intensity": null, "raman_active": true, "kinetic_energy": "Bi 96%"}, {"frequency_cm-1": 70, "symmetry": "Au", "relative_intensity": null, "raman_active": false, "kinetic_energy": "Mo 45%, O 38%, Bi 17%"}, {"frequency_cm-1": 71, "symmetry": "B1g", "relative_intensity": null, "raman_active": true, "kinetic_energy": "Bi 92%"}, {"frequency_cm-1": 73, "symmetry": "B3g", "relative_intensity": null, "raman_active": true, "kinetic_energy": "Bi 97%"}, {"frequency_cm-1": 78, "symmetry": "B3u (∥ a)", "relative_intensity": 0, "raman_active": false, "kinetic_energy": "Bi 51%, Mo 28%, O 22%"}, {"frequency_cm-1": 83, "symmetry": "B2u (∥ b)", "relative_intensity": 6, "raman_active": false, "kinetic_energy": "Bi 54%, O 28%, Mo 18%"}, {"frequency_cm-1": 86, "symmetry": "B1u (∥ c)", "relative_intensity": 0, "raman_active": false, "kinetic_energy": "Bi 68%, O 22%"}, {"frequency_cm-1": 98, "symmetry": "Ag", "relative_intensity": null, "raman_active": true, "kinetic_energy": "Bi 98%"}, {"frequency_cm-1": 105, "symmetry": "Au", "relative_intensity": null, "raman_active": false, "kinetic_energy": "Bi 93%"}, {"frequency_cm-1": 106, "symmetry": "B3g", "relative_intensity": null, "raman_active": true, "kinetic_energy": "Bi 99%"}, {"frequency_cm-1": 107, "symmetry": "B3u (∥ a)", "relative_intensity": 0, "raman_active": false, "kinetic_energy": "Bi 64%, Mo 19%, O 17%"}, {"frequency_cm-1": 107, "symmetry": "Ag", "relative_intensity": null, "raman_active": true, "kinetic_energy": "O 99%"}, {"frequency_cm-1": 109, "symmetry": "B2g", "relative_intensity": null, "raman_active": true, "kinetic_energy": "Bi 69%, O 31%"}, {"frequency_cm-1": 111, "symmetry": "B1g", "relative_intensity": null, "raman_active": true, "kinetic_energy": "O 96%"}, {"frequency_cm-1": 119, "symmetry": "B1u (∥ c)", "relative_intensity": 0, "raman_active": false, "kinetic_energy": "O 48%, Bi 45%"}, {"frequency_cm-1": 133, "symmetry": "B3g", "relative_intensity": null, "raman_active": true, "kinetic_energy": "O 62%, Bi 38%"}, {"frequency_cm-1": 141, "symmetry": "B3u (∥ a)", "relative_intensity": 0, "raman_active": false, "kinetic_energy": "O 92%"}, {"frequency_cm-1": 156, "symmetry": "B2u (∥ b)", "relative_intensity": 2, "raman_active": false, "kinetic_energy": "Bi 60%, O 33%"}, {"frequency_cm-1": 161, "symmetry": "B2u (∥ b)", "relative_intensity": 0, "raman_active": false, "kinetic_energy": "O 64%, Bi 30%"}, {"frequency_cm-1": 161, "symmetry": "Ag", "relative_intensity": null, "raman_active": true, "kinetic_energy": "Bi 65%, O 35%"}, {"frequency_cm-1": 163, "symmetry": "B1g", "relative_intensity": null, "raman_active": true, "kinetic_energy": "Bi 66%, O 34%"}, {"frequency_cm-1": 169, "symmetry": "Au", "relative_intensity": null, "raman_active": false, "kinetic_energy": "O 70%, Mo 21%"}, {"frequency_cm-1": 170, "symmetry": "B2g", "relative_intensity": null, "raman_active": true, "kinetic_energy": "Bi 86%"}, {"frequency_cm-1": 175, "symmetry": "B3u (∥ a)", "relative_intensity": 0, "raman_active": false, "kinetic_energy": "Bi 75%, O 15%"}, {"frequency_cm-1": 176, "symmetry": "B1u (∥ c)", "relative_intensity": 1, "raman_active": false, "kinetic_energy": "O 47%, Bi 40%"}, {"frequency_cm-1": 179, "symmetry": "Ag", "relative_intensity": null, "raman_active": true, "kinetic_energy": "O 75%, Bi 25%"}, {"frequency_cm-1": 181, "symmetry": "B1g", "relative_intensity": null, "raman_active": true, "kinetic_energy": "O 66%, Bi 34%"}, {"frequency_cm-1": 198, "symmetry": "Au", "relative_intensity": null, "raman_active": false, "kinetic_energy": "O 81%"}, {"frequency_cm-1": 202, "symmetry": "B1u (∥ c)", "relative_intensity": 1, "raman_active": false, "kinetic_energy": "O 67%, Bi 26%"}, {"frequency_cm-1": 216, "symmetry": "Ag", "relative_intensity": null, "raman_active": true, "kinetic_energy": "O 92%"}, {"frequency_cm-1": 227, "symmetry": "B3u (∥ a)", "relative_intensity": 0, "raman_active": false, "kinetic_energy": "O 90%"}, {"frequency_cm-1": 234, "symmetry": "B2u (∥ b)", "relative_intensity": 4, "raman_active": false, "kinetic_energy": "O 94%"}, {"frequency_cm-1": 241, "symmetry": "B1u (∥ c)", "relative_intensity": 2, "raman_active": false, "kinetic_energy": "Mo 52%, O 46%"}, {"frequency_cm-1": 252, "symmetry": "B2g", "relative_intensity": null, "raman_active": true, "kinetic_energy": "O 95%"}, {"frequency_cm-1": 255, "symmetry": "B1g", "relative_intensity": null, "raman_active": true, "kinetic_energy": "O 99%"}, {"frequency_cm-1": 255, "symmetry": "B3u (∥ a)", "relative_intensity": 0, "raman_active": false, "kinetic_energy": "O 94%"}, {"frequency_cm-1": 259, "symmetry": "Au", "relative_intensity": null, "raman_active": false, "kinetic_energy": "Mo 60%, O 39%"}, {"frequency_cm-1": 262, "symmetry": "Ag", "relative_intensity": null, "raman_active": true, "kinetic_energy": "O 99%"}, {"frequency_cm-1": 268, "symmetry": "B2u (∥ b)", "relative_intensity": 2, "raman_active": false, "kinetic_energy": "O 97%"}, {"frequency_cm-1": 285, "symmetry": "B1g", "relative_intensity": null, "raman_active": true, "kinetic_energy": "O 99%"}, {"frequency_cm-1": 292, "symmetry": "B1u (∥ c)", "relative_intensity": 6, "raman_active": false, "kinetic_energy": "O 86%"}, {"frequency_cm-1": 301, "symmetry": "B3g", "relative_intensity": null, "raman_active": true, "kinetic_energy": "O 100%"}, {"frequency_cm-1": 310, "symmetry": "Au", "relative_intensity": null, "raman_active": false, "kinetic_energy": "O 96%"}, {"frequency_cm-1": 311, "symmetry": "B1u (∥ c)", "relative_intensity": 0, "raman_active": false, "kinetic_energy": "O 94%"}, {"frequency_cm-1": 322, "symmetry": "B2g", "relative_intensity": null, "raman_active": true, "kinetic_energy": "O 100%"}, {"frequency_cm-1": 331, "symmetry": "B3u (∥ a)", "relative_intensity": 8, "raman_active": false, "kinetic_energy": "O 95%"}, {"frequency_cm-1": 334, "symmetry": "B3g", "relative_intensity": null, "raman_active": true, "kinetic_energy": "O 99%"}, {"frequency_cm-1": 334, "symmetry": "Au", "relative_intensity": null, "raman_active": false, "kinetic_energy": "O 98%"}, {"frequency_cm-1": 339, "symmetry": "Ag", "relative_intensity": null, "raman_active": true, "kinetic_energy": "O 97%"}, {"frequency_cm-1": 349, "symmetry": "B3u (∥ a)", "relative_intensity": 0, "raman_active": false, "kinetic_energy": "O 73%, Mo 25%"}, {"frequency_cm-1": 355, "symmetry": "Ag", "relative_intensity": null, "raman_active": true, "kinetic_energy": "O 98%"}, {"frequency_cm-1": 357, "symmetry": "B2u (∥ b)", "relative_intensity": 30, "raman_active": false, "kinetic_energy": "Mo 49%, O 48%"}, {"frequency_cm-1": 374, "symmetry": "B2u (∥ b)", "relative_intensity": 14, "raman_active": false, "kinetic_energy": "Mo 60%, O 40%"}, {"frequency_cm-1": 375, "symmetry": "B1u (∥ c)", "relative_intensity": 1, "raman_active": false, "kinetic_energy": "Mo 82%, O 17%"}, {"frequency_cm-1": 375, "symmetry": "B3u (∥ a)", "relative_intensity": 1, "raman_active": false, "kinetic_energy": "Mo 52%, O 47%"}, {"frequency_cm-1": 376, "symmetry": "Au", "relative_intensity": null, "raman_active": false, "kinetic_energy": "Mo 83%, O 17%"}, {"frequency_cm-1": 405, "symmetry": "B1g", "relative_intensity": null, "raman_active": true, "kinetic_energy": "O 100%", "motion": "stretches Mo–O"}, {"frequency_cm-1": 406, "symmetry": "Ag", "relative_intensity": null, "raman_active": true, "kinetic_energy": "O 100%", "motion": "stretches Mo–O"}, {"frequency_cm-1": 407, "symmetry": "B2g", "relative_intensity": null, "raman_active": true, "kinetic_energy": "O 100%"}, {"frequency_cm-1": 411, "symmetry": "B3g", "relative_intensity": null, "raman_active": true, "kinetic_energy": "O 100%"}, {"frequency_cm-1": 421, "symmetry": "B1u (∥ c)", "relative_intensity": 0, "raman_active": false, "kinetic_energy": "O 98%"}, {"frequency_cm-1": 425, "symmetry": "B2g", "relative_intensity": null, "raman_active": true, "kinetic_energy": "O 100%"}, {"frequency_cm-1": 429, "symmetry": "B1g", "relative_intensity": null, "raman_active": true, "kinetic_energy": "O 100%"}, {"frequency_cm-1": 430, "symmetry": "B3g", "relative_intensity": null, "raman_active": true, "kinetic_energy": "O 100%"}, {"frequency_cm-1": 432, "symmetry": "Ag", "relative_intensity": null, "raman_active": true, "kinetic_energy": "O 100%"}, {"frequency_cm-1": 434, "symmetry": "B2g", "relative_intensity": null, "raman_active": true, "kinetic_energy": "O 100%"}, {"frequency_cm-1": 445, "symmetry": "B3u (∥ a)", "relative_intensity": 0, "raman_active": false, "kinetic_energy": "O 74%, Mo 26%"}, {"frequency_cm-1": 450, "symmetry": "B2u (∥ b)", "relative_intensity": 2, "raman_active": false, "kinetic_energy": "O 83%, Mo 16%"}, {"frequency_cm-1": 484, "symmetry": "Au", "relative_intensity": null, "raman_active": false, "kinetic_energy": "O 99%"}, {"frequency_cm-1": 485, "symmetry": "B1g", "relative_intensity": null, "raman_active": true, "kinetic_energy": "O 99%"}, {"frequency_cm-1": 487, "symmetry": "B2u (∥ b)", "relative_intensity": 0, "raman_active": false, "kinetic_energy": "O 98%", "motion": "stretches Mo–O"}, {"frequency_cm-1": 488, "symmetry": "B3u (∥ a)", "relative_intensity": 15, "raman_active": false, "kinetic_energy": "O 98%", "motion": "stretches Mo–O"}, {"frequency_cm-1": 489, "symmetry": "B3g", "relative_intensity": null, "raman_active": true, "kinetic_energy": "O 100%"}, {"frequency_cm-1": 493, "symmetry": "B2u (∥ b)", "relative_intensity": 2, "raman_active": false, "kinetic_energy": "O 99%"}, {"frequency_cm-1": 507, "symmetry": "B1u (∥ c)", "relative_intensity": 0, "raman_active": false, "kinetic_energy": "O 89%", "motion": "stretches Mo–O"}, {"frequency_cm-1": 524, "symmetry": "Au", "relative_intensity": null, "raman_active": false, "kinetic_energy": "O 93%", "motion": "stretches Mo–O"}, {"frequency_cm-1": 526, "symmetry": "B1u (∥ c)", "relative_intensity": 16, "raman_active": false, "kinetic_energy": "O 99%", "motion": "stretches Mo–O"}, {"frequency_cm-1": 527, "symmetry": "B2g", "relative_intensity": null, "raman_active": true, "kinetic_energy": "O 99%"}, {"frequency_cm-1": 528, "symmetry": "Au", "relative_intensity": null, "raman_active": false, "kinetic_energy": "O 96%", "motion": "stretches Mo–O"}, {"frequency_cm-1": 546, "symmetry": "B3g", "relative_intensity": null, "raman_active": true, "kinetic_energy": "O 99%"}, {"frequency_cm-1": 575, "symmetry": "B1g", "relative_intensity": null, "raman_active": true, "kinetic_energy": "O 94%"}, {"frequency_cm-1": 585, "symmetry": "Au", "relative_intensity": null, "raman_active": false, "kinetic_energy": "O 92%"}, {"frequency_cm-1": 591, "symmetry": "B3g", "relative_intensity": null, "raman_active": true, "kinetic_energy": "O 100%", "motion": "stretches Mo–O"}, {"frequency_cm-1": 597, "symmetry": "B1u (∥ c)", "relative_intensity": 2, "raman_active": false, "kinetic_energy": "O 92%", "motion": "stretches Mo–O"}, {"frequency_cm-1": 604, "symmetry": "B2g", "relative_intensity": null, "raman_active": true, "kinetic_energy": "O 100%", "motion": "stretches Mo–O"}, {"frequency_cm-1": 676, "symmetry": "B2u (∥ b)", "relative_intensity": 11, "raman_active": false, "kinetic_energy": "O 84%", "motion": "stretches Mo–O"}, {"frequency_cm-1": 728, "symmetry": "Ag", "relative_intensity": null, "raman_active": true, "kinetic_energy": "O 100%", "motion": "stretches Mo–O"}, {"frequency_cm-1": 728, "symmetry": "B1g", "relative_intensity": null, "raman_active": true, "kinetic_energy": "O 100%", "motion": "stretches Mo–O"}, {"frequency_cm-1": 761, "symmetry": "B3u (∥ a)", "relative_intensity": 0, "raman_active": false, "kinetic_energy": "O 78%, Mo 22%", "motion": "stretches Mo–O"}, {"frequency_cm-1": 906, "symmetry": "B3g", "relative_intensity": null, "raman_active": true, "kinetic_energy": "O 100%", "motion": "stretches Mo–O"}, {"frequency_cm-1": 906, "symmetry": "B2g", "relative_intensity": null, "raman_active": true, "kinetic_energy": "O 100%", "motion": "stretches Mo–O"}]}}, "ground_state": {"method": "r²SCAN", "program": "dft", "energy_above_hull_meV_per_atom": 57, "magnetic_order": "none"}, "notes_on_the_results": {"notes": ["The mode at 365i cm⁻¹ would give the strongest line if its frequency were real. The second strongest line, at 349i cm⁻¹, is 100% as strong as the strongest, so a small error could make them change places. No line or strength counts as a value, since the structure is unstable.", "The Born charges, as means over directions and each element's atoms, are 4.91 for Bi, 11.44 for Mo and −3.54 for O. A line's dipole needn't follow from the mean Born charges, since their principal values run from 8.71 to 13.04 for Mo and from −9.10 to −1.31 for O.", "An imaginary frequency means that in r²SCAN the crystal would distort along that vibration. Moving the atoms along the vibration at 365i cm⁻¹ would lower the space group to Pca2_1.", "The remaining notes are on the crystal's structure and ground state.", "The crystal lies 57 meV per atom above another structure of this formula, a measured one (COD 9011351) in space group Pca2_1.", "The ground state's band edges weren't searched for again with spin–orbit coupling, so its gap with that may be too wide.", "In r²SCAN, a gap as narrow as this crystal's is often half the real one, or less."]}, "run_times": {"this_property": ["r²SCAN DFPT Γ-point phonons, permittivity and Born charges with their ground state (36 atoms, 100 k-points, further k-points of its own for the field's response): 9.1 min on 16 vCPUs (Intel Xeon)."]}}